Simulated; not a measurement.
{"series": "Scattering at Mo3Si(100), ending in Mo and Si, with roughness on the atoms' scale", "what_changes": "the roughness", "about": "These values are gathered from the members' own records, and the series may have further members that aren't given here. A pair of members is compared in the methods that have both. The methods disagree on it if two put it in opposite orders, each by more than any stated margin, and it's otherwise too close to tell if one is within that margin. Signs are counted likewise. A percentage is null where the mean size is within the margin. Agreement between methods doesn't show that they're right.", "quantities": [{"quantity": "drift_lost", "methods_and_checks": ["Plane-wave PAW DFT in the DFT code gave the probabilities with which the face reflects each Bloch state at the Fermi level of a half-infinite crystal into each other one. Boltzmann's equation then gave what that costs a current along the face, with the crystal's own band velocities and one mean free path for all states. Nothing is fitted. Structures were relaxed in r²SCAN (with rVV10 under a sheet), in cells about 1 nm wide, but for steps and ordered layers. A learned potential first relaxed any defects and roughness, and annealed or melted any cover that was laid at random, which may have ordered. All methods share those structures. Faces and their endings were chosen by their geometry, and not by their energies. drift_lost is 0 for a face that keeps every electron's velocity along it, and 1 for a diffuse one, and it passes 1 where electrons are turned back. One minus it is the specularity that gives a thick film the same resistivity under Fuchs' boundary condition on this crystal's own Fermi surface. That isn't the one that the free-electron formula would fit, nor the share that keeps its wavevector. The added resistivity times the thickness is for one such face on a film that is much thicker than the mean free path, and doesn't depend on that path. Both are means over the current's directions in the face, unless one is named. A point defect's cross-section is the rise in drift_lost over the flat bare face's, times the area for each defect. The atoms are frozen. Left out are roughness on scales beyond the cell, any conduction by surface states or by a covering layer itself, collisions while an electron lingers at the face, and a thin film's own quantised bands. This method missed its lab check. The main method differed from 14 measured rises in resistivity of thin single-crystal films, of 6 elemental metals, by a factor of 1.8 on average (all too low), with a guessed roughness or cover and the other face diffuse. In the one magnet it was over fourfold too low. It differed from 12 measured effects of covering or roughening a face by a factor of 2.0 on average, and on differences between one metal's covers did hardly better than predicting none. Nearly all of those measurements are from one laboratory. No compound has a firm check. Earlier calculations of scattering at faces missed too. For adsorbates in eight small cells, a cutoff of 570 eV, a thicker slab and a denser self-consistent mesh each moved drift_lost by at most 1.5%, four times the summed k-points by at most 3% (but one bare face's by 7%), and a deeper and finer relaxation by at most 6%. Cells 1.5 times as wide moved it by at most 3% for four rough faces and by +13% for an oxidised one, and raised four lone adsorbates' cross-sections by 0 to 23%. A smearing of 0.2 eV can itself change a face's reflections. Quantum wave packets, in tight-binding models fitted to DFT, were run on wide unrelaxed films 4 to 10 nm thick, with a lifetime of 15 fs. Their rise over the bulk's resistivity was the following multiple of this model's for the same finite film: 1.07 to 1.4 for rough Cu(111) and Cu(100), 1.4 to 1.6 for rough Rh(111), 1.6 to 2.4 for rough Mo(100), 0.8 to 0.9 for flat Cu(111), 1.2 to 1.3 for flat Rh(111), and 1.6 to 1.9 for flat Mo(100). On flat Cu(100) they gave a rise of 2 to 4%, where this model gives under 0.5%."], "members": [{"member": "flat and bare", "r²SCAN": 0.107, "PBEsol": 0.119, "LAK": 0.1}, {"member": "half of a further layer, on random sites", "note": "A whole layer of the conductor is 2.44 Å thick.", "r²SCAN": 0.819, "PBEsol": 0.83, "LAK": 0.823}, {"member": "half of a further layer, as a strip between two straight steps", "note": "A whole layer of the conductor is 2.44 Å thick. Its steps are about 14.7 Å apart.", "r²SCAN": 0.509, "PBEsol": 0.509, "LAK": 0.515}], "agreement": {"margin": 0.02, "all methods": {"on_each_member's_sign": {"agree": 3, "disagree": 0}, "on_each_pair's_order": {"agree": 3, "disagree": 0}}, "PBEsol against r²SCAN": {"on_each_member's_sign": {"agree": 3, "disagree": 0}, "on_each_pair's_order": {"agree": 3, "disagree": 0}, "mean_difference": 0.00767, "mean_absolute_difference_as_percent_of_the_mean_size": 1.6, "mean_absolute_difference_in_changes_between_members_as_percent_of_their_mean_size": 1.7}, "LAK against r²SCAN": {"on_each_member's_sign": {"agree": 3, "disagree": 0}, "on_each_pair's_order": {"agree": 3, "disagree": 0}, "mean_difference": 0.001, "mean_absolute_difference_as_percent_of_the_mean_size": 1.2, "mean_absolute_difference_in_changes_between_members_as_percent_of_their_mean_size": 1.8}}}]}